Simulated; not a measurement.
{"formula": "SrMg2Zn3", "space_group": "Cmcm", "property": "optical response and colour of a metal", "method": {"name": "r²SCAN", "program": "dft", "known_error": "In our tests on 21 metals, its reflectance near 633 nm missed the measured one by 4 percentage points in the median, but by 19 to 28 in copper, TiN and AuAl₂, and in an earlier test by 38 in VN."}, "notes": ["The spectrum is that of independent particles, without local fields or spin–orbit coupling. The free electrons' damping isn't calculated, but taken as 0.1 eV. The transitions between bands are smeared by 0.1 eV, and their lifetimes, which would smooth peaks and dips, are left out.", "A reflectance is a flat surface's at normal incidence, and the colour is that of its mirror reflection in daylight. They and ε are means over polarisations. The film is free-standing and has that mean ε, and the sunlight is AM1.5G. The sphere is far smaller than the wavelength, and a value for a range is a mean over photon energy.", "The lowest plasmon is taken as the first energy at which ε₁ rises through zero with an ε₂ under 2, or under 5 if that zero is sharp. The strongest peak of energy loss can lie far higher. Over 8 eV ε₁ often grazes zero, so the plasmon can be many eV wide, and another zero could have counted. Its energy hasn't been tested against measurement."], "structure": {"cell": {"a": 10.795, "b": 8.35, "c": 5.976}, "sites": [["Sr", "4c", 0, 0.1775, 0.25], ["Mg", "8e", 0.2924, 0, 0], ["Zn", "4c", 0, 0.5793, 0.25], ["Zn", "8g", 0.1598, 0.7894, 0.25]], "relaxed_in": "r²SCAN", "starting_structure": "a calculated one from the Alexandria database"}, "values": {"unscreened_plasma_energy_of_free_electrons_eV": 4.2, "least_unscreened_plasma_energy_over_polarisations_eV": 3.92, "polarisation_of_plasmon_and_onset": "along b", "lowest_plasmon_eV": 10.92, "interband_onset_eV": null, "reflectance_percent": {"450 nm": 71, "550 nm": 72, "633 nm": 70, "650 nm": 69}, "permittivity_at_633_nm": {"ε1": -15, "ε2": 23}, "interband_ε2": {"0.5 eV": 77, "0.75 eV": 59, "1 eV": 48, "1.25 eV": 36, "1.5 eV": 27, "2 eV": 22, "3 eV": 7.3, "5 eV": 2.8}, "plasmonic_quality_−ε1/ε2_at_633_nm": 0.65, "colour_CIELAB": {"L*": 88, "a*": -1, "b*": 0, "C*": 1}, "sunlight_absorbed_by_an_opaque_piece_percent": 28, "daylight_through_a_10_nm_film_percent": 22, "width_of_hyperbolic_range_eV": 0.0, "absorption_of_a_small_sphere_in_water_um2_per_um3": {"400 to 700 nm": 15, "700 to 1350 nm": 3.9}, "mean_interband_ε2_from_800_to_2500_nm": 48}, "ground_state": {"method": "r²SCAN", "program": "dft", "energy_above_hull_meV_per_atom": 32, "magnetic_order": "none"}, "notes_on_the_results": {"notes": ["The free electrons' plasma energy is 4.20 eV (4.2 along a, 4.5 along b and 3.9 along c). The plasmon is given for light polarised along b, where the crystal conducts best. With the transitions between bands, the lowest plasmon lies at 10.92 eV, where that polarisation's ε₁ rises through zero and ε₂, with the free electrons' part, is 0.32.", "For light polarised along b, the ε₂ of the transitions between bands is already over 1 at 0.3 eV, the lowest energy that is looked at, so no onset is given. A clear window, in which it stays under 1 just above the plasmon, is looked for only where the plasmon lies under 5 eV.", "At 633 nm, depending on the polarisation, it reflects 72% along a, 67% along b and 72% along c, a contrast of 5 points.", "The absorption of a small sphere of it in water has no strong, clear peak between 0.5 and 5 eV, but rises to 191 μm² per μm³ by 5 eV. The sphere's plasmon needs ε₁ near −3.5 and a small ε₂.", "From 0.62 eV to 0.87 eV, ε₁ is negative for one polarisation and positive for another. But to count as hyperbolic it has to be larger in size than ε₂ in both, and no such range is 0.05 eV wide. Within that stretch it comes nearest at 0.72 eV, where ε is −42 + 82i along a, −46 + 52i along b and 7.3 + 62i along c."]}, "run_times": {"this_property": ["r²SCAN single point with independent-particle optics (12 atoms, 240 k-points, 120-point k-mesh for the optics, 154 bands, k·p interpolation between the k-points): 91 s on 4 vCPUs (AMD EPYC)."]}}